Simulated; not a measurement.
{"formula": "Cu2HfSe3", "space_group": "C2/m", "property": "doping limits", "method": {"name": "r²SCAN supercells of the charged native defects, at one k-point, corrected for their size, and set against HSE06's band edges", "program": "VASP 6.6.1, with our DFT code for the band edges and the permittivity, and pydefect 0.10.1 for the correction", "known_error": "Where two crystals' limits differed by 0.75 eV or more, the one with the lower value had reached the higher measured carrier density in 26 of 26 p-type pairs, mostly against three oxides, and 36 of 47 n-type ones, and in wide gaps the limits can be too hopeful by 0.7 eV or more."}, "notes": ["The limits are from vacancies of Cu, Hf and Se; interstitial Cu, Hf and Se; the antisites Se on Cu, Se on Hf, Cu on Se, Hf on Se, Hf on Cu and Cu on Hf. Net charges are in brackets, with any spin. With its electrons paired, each is taken at its usual charges, or, if it has none, at growing charges of both signs, up to one that is too great for it, and beyond 4 only as far as its ions' full charges lead. Unpaired electrons are tried where one of those states has a level for them. A listed state needn't be the defect's stable one anywhere in the gap, and at a high charge may include carriers that the host traps beside it. The supercell has 48 atoms, and its images lie 10.3 Å apart. There, at one mean-value k-point, away from Γ, VASP relaxed 110 defect structures with PBEsol, and then, with r²SCAN, each defect's best at each charge that it held. A relaxation stops, often at its first step in the second functional, once it is predicted to gain under 4 meV more in the first or 8 meV in the second, and that gain is counted. One that runs out of steps may have up to 50 meV left. The size correction (after Kumagai and Oba) uses a static permittivity of 10 to 22 by axis.", "A limit is the Fermi level at which the first of these native defects costs nothing, and says nothing of whether a dopant dissolves or is shallow.", "The remaining notes are on the crystal's structure and ground state.", "r²SCAN puts Cu's and Ag's filled d levels too high, so such a compound's gap is typically 0.6 to 1.1 eV too narrow, and can close."], "structure": {"cell": {"a": 19.151, "b": 3.855, "c": 6.842, "beta": 96.83}, "sites": [["Cu", "4i", 0.045, 0, 0.1596], ["Cu", "4i", 0.2906, 0, 0.5587], ["Hf", "4i", 0.3524, 0, 0.9525], ["Se", "4i", 0.0848, 0, 0.8328], ["Se", "4i", 0.2459, 0, 0.2153], ["Se", "4i", 0.4161, 0, 0.6451]], "relaxed_in": "r²SCAN", "starting_structure": "a calculated one, made by putting other elements into a structure from the Materials Project or the Crystallography Open Database and relaxing it with the learned potential PET-OMat"}, "values": {"host_band_gap_eV": 1.27, "p_type_limit_above_valence_band_eV": 0.07, "n_type_limit_below_conduction_band_eV": 0.64, "growth_for_these_limits": "the best for each doping"}, "ground_state": {"method": "r²SCAN", "program": "our DFT code", "energy_above_hull_meV_per_atom": 0, "magnetic_order": "none"}, "notes_on_the_results": {"notes": ["Aligned by the mean electrostatic potential, HSE06's valence-band top lies 0.42 eV below r²SCAN's, and its conduction-band bottom 0.10 eV above r²SCAN's, whose gap is 0.75 eV with the supercell's settings. These values leave out spin–orbit coupling, which narrows the ground state's gap by 0.04 eV. The chemical potentials are bounded by the crystal's competing phases, calculated in our DFT code with r²SCAN at 0 K. Any lower form of its own formula is ignored.", "p-type limit: 0.07 eV, counted from the valence-band top into the gap. With the Fermi level there, interstitial Cu (+) costs nothing. By HSE06's edges that is too near the edge to tell whether p-type doping is hindered. This is in the growth that favours p-type doping most, with chemical potentials, counted from the elements at 0 K, of 0.00 eV for Cu, −3.72 eV for Hf and −0.47 eV for Se, in equilibrium with solid Cu₃Se₂ from the Materials Project and solid HfSe₂ from the Materials Project.", "In that growth, with the Fermi level at the valence-band top, the formation energies, in the order in which the donors would pin it, are −0.07 eV for interstitial Cu (+), 1.08 eV for interstitial Hf (4+), 1.50 eV for Hf on Cu (3+), 1.80 eV for interstitial Hf (3+, spin 1/2), 1.56 eV for the Se vacancy (2+), 2.43 eV for Cu on Se (3+), 4.91 eV for Hf on Se (6+), 4.89 eV for Hf on Se (5+, spin 1/2), 4.09 eV for Hf on Se (4+), 2.05 eV for Hf on Cu (2+, spin 1/2), 3.08 eV for Se on Cu (3+), 2.58 eV for Cu on Se (2+, spin 1/2), 4.54 eV for Hf on Se (3+, spin 1/2), 2.33 eV for Cu on Se (+), 4.89 eV for Hf on Se (2+), 2.51 eV for the Se vacancy (+, spin 1/2), 2.54 eV for Se on Cu (+) and 5.96 eV for Hf on Se (+, spin 1/2). Where a defect costs more at a greater charge, by these energies it never takes that charge with the Fermi level in the gap. Interstitial Cu (+) has 2 Cu at 2.59 Å and 6 Se at 2.59 to 3.02 Å.", "n-type limit: 0.64 eV, counted from the conduction-band bottom into the gap. With the Fermi level there, the Cu vacancy (−) costs nothing. This is in the growth that favours n-type doping most, with chemical potentials, counted from the elements at 0 K, of 0.00 eV for Cu, −3.70 eV for Hf and −0.48 eV for Se, in equilibrium with elemental Cu and solid HfSe₂ from the Materials Project.", "In that growth, with the Fermi level at the conduction-band bottom, the formation energies, in the order in which the acceptors would pin it, are −0.64 eV for the Cu vacancy (−), −0.24 eV for Cu on Hf (2−, spin 1/2), −0.15 eV for Cu on Hf (3−), 0.18 eV for the Hf vacancy (3−, spin 1/2), 0.61 eV for the Hf vacancy (4−), 1.62 eV for Se on Hf (3−, spin 1/2), 1.50 eV for Se on Hf (2−), 4.13 eV for Cu on Se (3−), 3.53 eV for interstitial Se (2−), 3.54 eV for Cu on Se (2−, spin 1/2), 2.09 eV for Se on Hf (−, spin 1/2), 4.61 eV for the Se vacancy (2−), 10.18 eV for Hf on Se (4−), 9.36 eV for Hf on Se (3−, spin 1/2), 3.34 eV for interstitial Se (−, spin 1/2), 3.43 eV for Cu on Se (−), 3.63 eV for the Se vacancy (−, spin 1/2), 8.39 eV for Hf on Se (2−) and 6.57 eV for Hf on Se (−, spin 1/2). Where a defect costs more at a greater charge, by these energies it never takes that charge with the Fermi level in the gap. Around the Cu vacancy (−), its 4 nearest Se (at first 2.40 to 2.62 Å away) move by under 0.05 Å on average, its 2 nearest Cu (at first 2.55 Å away) move about 0.05 Å inwards, and its nearest Hf (at first 2.81 Å away) moves about 0.1 Å inwards.", "Se on Cu (2+), Se on Hf (2+) and Se on Hf (+) are left out, since each doesn't hold that charge here, and takes electrons from the valence band or from distant atoms. Se on Hf (4−) and Hf on Se (5−) are left out, since each doesn't hold that charge here, and gives electrons to the conduction band or to distant atoms. Whether a defect holds a charge was tested only in PBEsol or r²SCAN, so a state that is left out might be held with the Fermi level between r²SCAN's band edge and HSE06's. The p-type limit lies beyond r²SCAN's own band edge, so such a state could pin the Fermi level sooner. A hole or an electron in a wide orbital that is made of a band's own states is taken to move with that band's edge from r²SCAN to HSE06. The formation energies above include that change, which is 0.10 eV for interstitial Hf (3+, spin 1/2), 0.84 eV for Se on Cu (+), 0.10 eV for Hf on Se (+, spin 1/2), 0.42 eV for Hf on Se (5+, spin 1/2), 0.21 eV for the Se vacancy (2−), 0.21 eV for Cu on Se (3−), 0.10 eV for Cu on Se (2−, spin 1/2), 0.21 eV for Hf on Se (2−) and 0.21 eV for Hf on Se (4−)."]}, "run_times": {"this_property": ["Our DFT code, r²SCAN single point (12 atoms, 36 k-points): 31 s on 4 vCPUs (Intel Xeon).", "Our DFT code, HSE06 single point with band energies (12 atoms, 64 k-points, bands at 3 k-points): 5.1 min on 16 vCPUs (Intel Xeon).", "Our DFT code, r²SCAN single point with band energies (12 atoms, 100 k-points, bands at 4 k-points): 23 s on 4 vCPUs (Intel Xeon).", "Our DFT code, r²SCAN DFPT Γ-point phonons, permittivity and Born charges with their ground state (12 atoms, 135 k-points, 600-point k-mesh for the density and further k-points of its own for the field's response): 11 min on 16 vCPUs (Intel Xeon).", "pydefect, finite-size charge corrections, 149 runs: 1 to 4 s each on 4 vCPUs (AMD EPYC), summing to 5.5 min.", "Its runs, timed or not, include those on the perfect crystal, and any on an element, but not those behind its hull of competing phases."]}}